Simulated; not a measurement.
{"formula": "MnGa2Br6Cl2", "space_group": "C2/m", "property": "refractive index and optical absorption", "method": {"name": "r²SCAN+U+rVV10 by independent particles, moved to HSE06's gap, without excitons, local fields, phonons or spin–orbit coupling", "program": "dft", "known_error": "We have no test on magnets, and in our tests on 54 other crystals with direct gaps over 1.2 eV, it missed the refractive index measured below the gap by 3% on average."}, "notes": ["In a magnet one shift for all transitions is crude, and those within an ion's own shell, which colour many such crystals, are missing. Local fields would lower the index and the absorption most for light polarised perpendicular to its chains.", "The onsets share the error of HSE06's gap. We have no test on such salts of divalent manganese, and in our tests on ten ionic halides without moments, to which it gave 4 to 6 eV, HSE06 was 1.1 to 2.6 eV narrower than the measured band gap.", "The remaining notes are on the crystal's structure and ground state.", "In our tests on five chlorides and bromides, the gap in r²SCAN with a U was up to 1.5 eV too narrow.", "r²SCAN+U+rVV10 can choose the wrong magnetic order, or give one to a crystal that really has none."], "caution": "The crystal's structure or ground state is in some doubt; see the notes after the results.", "values": {"refractive_index_at_long_wavelengths": 1.85, "electronic_permittivity": 3.42, "refractive_index_at_589_nm": 1.89, "refractive_index_at_589_nm_by_polarisation": {"along b": 1.86, "at 25° from a": 1.87, "at 22° from c": 1.93}, "birefringence_at_long_wavelengths": 0.067, "birefringence_at_589_nm": 0.074, "abbe_number": 30, "onset_of_direct_absorption_at_1_per_μm_eV": 4.61, "onset_above_band_gap_eV": 0.5, "onset_of_direct_absorption_at_10_per_μm_eV": 5.26, "direct_absorption_at_589_nm_per_μm": 0, "efficiency_of_an_ideal_solar_cell_0.5_μm_thick_by_direct_absorption_percent": 0.0}, "structure": {"cell": {"a": 13.451, "b": 7.707, "c": 6.289, "beta": 93.3}, "sites": [["Mn", "2a", 0, 0, 0], ["Ga", "4i", 0.1754, 0, 0.6238], ["Br", "4i", 0.1736, 0, 0.2509], ["Br", "8j", 0.0848, 0.2369, 0.7562], ["Cl", "4i", 0.3283, 0, 0.7395]], "relaxed_in": "r²SCAN+U+rVV10 (U = 1.7 eV on Mn)", "starting_structure": "a calculated one from the Open Quantum Materials Database"}, "ground_state": {"method": "r²SCAN+U+rVV10", "program": "dft", "energy_above_hull_meV_per_atom": 9, "magnetic_order": "antiferromagnetic"}, "notes_on_the_results": {"notes": ["Every transition is moved up by 0.76 eV, which makes the least direct gap 4.12 eV, as in HSE06. That is also its band gap, to within 0.02 eV.", "The transition across r²SCAN+U+rVV10's least direct gap is forbidden or nearly so: its Kane energy 2|p|²/m is under 0.01 eV. The first transition at that point whose mean Kane energy is 1 eV or more lies 0.49 eV higher.", "Direct absorption that is under 1 per μm, but can still matter in a thick piece, begins at the least direct gap of 4.12 eV.", "Some polarisation reaches 1 per μm at 4.58 eV, and at 4.86 eV all of them do, a spread of 0.28 eV. The first polarisation lies at 45° from a and the last at 31° from a, 76° apart.", "Up to 11 eV, the mean ε₂, smoothed by 0.1 eV, has a peak of 5.0 at 9.5 eV.", "The remaining notes are on the crystal's structure and ground state.", "The crystal's relaxation moved far from the starting structure."]}, "run_times": {"this_property": ["HSE06 single point with band energies (22 atoms, 12 k-points, bands at 4 k-points, spin-polarised): 44 s on 32 vCPUs (Intel Xeon).", "r²SCAN+U+rVV10 single point with independent-particle optics (22 atoms, 72 k-points, 221 bands, k·p interpolation between the k-points, spin-polarised): 65 s on 16 vCPUs (AMD EPYC).", "r²SCAN+U+rVV10 single point with independent-particle optics (22 atoms, 72 k-points, 1 k-point for the optics, 58 empty bands, spin-polarised): 2.6 min on 16 vCPUs (Intel Xeon).", "Together these used 83 vCPU-minutes."]}}